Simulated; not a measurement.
{"title": "On SnF₄(001), one Sn atom takes 2 C₂H₅ in exchange for the surface's halide", "sort": "ligand exchange", "process": "A model of a step in thermal atomic layer etching. Materials and reagents are varied systematically, so this pair needn't be a known or workable etch.", "surface": "SnF₄(001). The reacting atom is one of the top Sn atoms, chosen for its low coordination. It starts with 6 F as neighbours, of which 2 F are terminal.", "notation": "Each energy is that of its equation's right side less the left, so it's negative where energy is released. What isn't in square brackets is a gas.", "series": [{"series": "On fluorides and fluorinated surfaces, a metal atom takes 2 C₂H₅ in exchange for the surface's halide", "what_changes": "the surface", "here": "SnF₄(001)"}, {"series": "On SnF₄(001), one Sn atom takes 2 of an anionic ligand in exchange for the surface's halide", "what_changes": "the ligand", "here": "C₂H₅"}, {"series": "On SnF₄(001), one Sn atom takes one C₂H₅ after another", "what_changes": "their number", "here": 2}], "method": {"slab": "The slab was cut from the crystal, at r²SCAN+rVV10's lattice, as a stoichiometric and nonpolar one whose ending the learned potential PET-MAD chose. Both its sides were relaxed in r²SCAN+rVV10 before its lowest atoms were held. For this record DFT relaxed all but the 40 held atoms of the slab's 150 (Sn₃₀F₁₂₀), in a periodic cell of 12.84 by 12.84 Å at 90° (1.65 nm²) that is 30 Å high.", "dft": "Plane-wave PAW DFT in our DFT code, with a cutoff of 570 eV (around which the plane waves fade out), the Γ point alone, Gaussian smearing of 0.02 eV and a dipole correction. Each gas is one molecule in a box, at the same cutoff. Structures were converged on r²SCAN+rVV10's own forces, to 0.03 eV/Å unless a doubt says otherwise, by our optimiser, in which a learned potential only chooses the next point. Each energy is then a single point with a search for lower electronic states, magnetic ones included. The values in HSE06-D3(BJ), rev-vdW-DF2, RPBE and ωB97M-V are such single points on r²SCAN+rVV10's structures, and not those methods' own minima or saddles. RPBE has no dispersion term, so can put a state that dispersion binds, as it does a large adsorbed molecule, far too high.", "search": "Each changed surface was searched with the potential PET-MAD-S 1.6, learned from r²SCAN without spin, with D3(BJ) added, in 288 to 480 relaxations from random starts, short hot dynamics, ligands placed anew and hops of anions. Only forms in which every ligand is whole and bonded to the reacting atom, and no other metal atom has moved by over 1.6 Å, were counted. Those counts include a deeper search, from new starts and with more moves of anions, for the surface with 2 C₂H₅ on its Sn atom and 2 F fewer and the surface without its Sn atom and 4 F. The vacancy was also searched without the limit on moves, which gained 0.1 eV at most. Molecules' shapes and spins were searched with the learned potential OrbMol-v2. DFT relaxed the lowest one or few of each, and its own lowest is given. A lower form may exist.", "crystal": "The bulk crystal is SnF₄ in the space group I4/mmm, relaxed in r²SCAN+rVV10, with a 6×6×7 mesh of k-points."}, "known_errors": ["This sort missed our check against the temperatures at which chlorosilanes and TiCl₄ begin to etch fluoride powders, which tests only an order. Over 17 cases, the energy of an atom's whole removal from one flat face in r²SCAN+rVV10 put 28 of 38 like pairs (74%) in the measured order, where the mark was 75% and chance gives 50%. Those cases rest on seven slabs, and no other ligand or sort of surface was tested.", "A search with twice the effort and another seed led DFT to a form of one of the changed surfaces over 0.1 eV lower in 11 of 46 repeated cases (by up to 1.33 eV). Those repeats were made without any deeper search. On halides, slabs with 1.5 to 2.1 times the atoms changed 12 cases' energies by 0.076 eV on average (2.1% of their mean size), and by at most 0.22. VASP, on the same structures and where it found the same total moments, changed 26 cases' energies by 0.035 eV on average (1.3% of their mean size), and by at most 0.18. A finer k-mesh changed 24 cases' energies by 0.007 eV on average (0.2% of their mean size), and by at most 0.08.", "With two or more ligands on the atom, one search alone can miss a far lower form. ", "Molecules and crystals passed our check of the changes between like cases, against measured or tabulated enthalpies, which include the vibrations that these energies lack. r²SCAN+rVV10's mean errors, with their shares of the enthalpies' mean size, were 0.17 eV (5%) for 19 sublimations of halides, 0.10 eV (9%) for 13 gaseous dimers and adducts, 0.31 eV (33%) for 9 gas reactions that each exchange two to four F for Cl (half of it from InF₃ alone) and 0.33 eV (35%) for 4 reactions that form gaseous acetylacetonates. In the first two groups its values mostly lie above the enthalpies. On r²SCAN+rVV10's structures the four shares were 4, 8, 50 and 52% in HSE06-D3(BJ); 11, 10, 39 and 46% in rev-vdW-DF2; 43, 42, 41 and 53% in RPBE; 4, 5, 35 and 24% in ωB97M-V.", "Energies are electronic ones, extrapolated to no smearing, with no zero-point, thermal or entropy terms and no spin–orbit coupling. They hold for this slab and coverage, and the slab's size wasn't varied for this case.", "These are differences between minima. No barrier was calculated, nor any decomposition of the ligands, and each gas is the one written molecule, though some would condense or form larger ones."], "values": [{"quantity": "energy to take up the last ligand from its acid", "definition": "[the surface with 1 C₂H₅ on its Sn atom and 1 F fewer] + C₂H₆ → [the surface with 2 C₂H₅ on its Sn atom and 2 F fewer] + HF", "eV": {"r²SCAN+rVV10": 1.91, "HSE06-D3(BJ)": 1.78, "rev-vdW-DF2": 1.75, "RPBE": 2.32, "ωB97M-V": 1.86}, "agreement": "The 4 methods with dispersion agree on the sign, and span 0.16 eV, or 8% of r²SCAN+rVV10's value. RPBE, without dispersion, has the same sign as r²SCAN+rVV10."}, {"quantity": "energy for the atom to leave with its ligands", "definition": "[the surface with 2 C₂H₅ on its Sn atom and 2 F fewer] → [the surface without its Sn atom and 4 F] + SnF₂(C₂H₅)₂", "eV": {"r²SCAN+rVV10": 3.71, "HSE06-D3(BJ)": 3.25, "rev-vdW-DF2": 2.55, "RPBE": 0.01, "ωB97M-V": 3.46}, "agreement": "The 4 methods with dispersion agree on the sign, and span 1.16 eV, or 31% of r²SCAN+rVV10's value."}, {"quantity": "energy for the atom to leave as its plain halide", "definition": "[the starting surface] → [the surface without its Sn atom and 4 F] + SnF₄", "eV": {"r²SCAN+rVV10": 4.56, "HSE06-D3(BJ)": 4.04, "rev-vdW-DF2": 3.28, "RPBE": 1.47, "ωB97M-V": 4.3}, "agreement": "The 4 methods with dispersion agree on the sign, and span 1.28 eV, or 28% of r²SCAN+rVV10's value. RPBE, without dispersion, has the same sign as r²SCAN+rVV10."}, {"quantity": "energy of the whole removal from this site", "definition": "[the starting surface] + 2 C₂H₆ → [the surface without its Sn atom and 4 F] + SnF₂(C₂H₅)₂ + 2 HF", "eV": {"r²SCAN+rVV10": 5.64, "HSE06-D3(BJ)": 4.86, "rev-vdW-DF2": 4.17, "RPBE": 2.56, "ωB97M-V": 5.22}, "agreement": "The 4 methods with dispersion agree on the sign, and span 1.47 eV, or 26% of r²SCAN+rVV10's value. RPBE, without dispersion, has the same sign as r²SCAN+rVV10."}, {"quantity": "energy of the whole removal from the bulk crystal", "definition": "[one Sn atom's share of the bulk crystal] + 2 C₂H₆ → SnF₂(C₂H₅)₂ + 2 HF", "eV": {"r²SCAN+rVV10": 3.21, "HSE06-D3(BJ)": 2.56, "rev-vdW-DF2": 2.36, "RPBE": 1.39, "ωB97M-V": 2.89}, "agreement": "The 4 methods with dispersion agree on the sign, and span 0.85 eV, or 26% of r²SCAN+rVV10's value. RPBE, without dispersion, has the same sign as r²SCAN+rVV10."}, {"quantity": "energy to take up the last ligand from another reagent", "definition": "[the surface with 1 C₂H₅ on its Sn atom and 1 F fewer] + Zn(C₂H₅)₂ → [the surface with 2 C₂H₅ on its Sn atom and 2 F fewer] + ZnF(C₂H₅)", "eV": {"r²SCAN+rVV10": 0.59, "HSE06-D3(BJ)": 0.56, "rev-vdW-DF2": 0.48, "RPBE": 1.04, "ωB97M-V": 0.6}, "agreement": "The 4 methods with dispersion agree on the sign, and span 0.12 eV, or 20% of r²SCAN+rVV10's value. RPBE, without dispersion, has the same sign as r²SCAN+rVV10."}, {"quantity": "energy of the whole removal from this site by that reagent", "definition": "[the starting surface] + 2 Zn(C₂H₅)₂ → [the surface without its Sn atom and 4 F] + SnF₂(C₂H₅)₂ + 2 ZnF(C₂H₅)", "eV": {"r²SCAN+rVV10": 3.01, "HSE06-D3(BJ)": 2.43, "rev-vdW-DF2": 1.64, "RPBE": 0.0, "ωB97M-V": 2.7}, "agreement": "The 4 methods with dispersion agree on the sign, and span 1.37 eV, or 46% of r²SCAN+rVV10's value."}], "notes": ["In the search for the surface with 2 C₂H₅ on its Sn atom and 2 F fewer, the learned potential met a form 1.48 eV below its own lowest, in which a ligand broke up or bonded to another atom than a metal's, and which DFT didn't calculate. That form was passed over, so the state may be metastable."], "states": {"about": "All of these are r²SCAN+rVV10's, unless a key names another method. An atom's number is its place in the cell, and a bonded neighbour is any atom within about 1.3 times the sum of the covalent radii. A slab's gap and edges are those of the whole thin slab at its k-points, surface states and underside included, so they aren't the material's own. Where a molecule has no bound empty level, its LUMO is a state of its box. The dipole is the whole cell's, and is positive where its positive end is on top. Numbers differ from state to state. Positions are those of the reacting atom, its ligands and their bonded neighbours, or of the atoms around a vacancy, with the vacuum along +z.", "each": [{"state": "the starting surface", "formula": "Sn₃₀F₁₂₀", "bonded_neighbours_Å": {"Sn13": "F79 1.87, F80 1.89, F78 2.03, F83 2.03, F117 2.03, F92 2.03"}, "bonds_that_tie_it_to_the_surface_Å": {"Sn13": [2.03, 2.03, 2.03, 2.03]}, "bader_charges_e": {"Sn13": 2.87}, "gap_eV": {"r²SCAN+rVV10": 4.47, "HSE06-D3(BJ)": 5.94}, "band_edges_from_the_vacuum_eV": {"r²SCAN+rVV10": {"highest_filled": -11.32, "lowest_empty": -6.85}, "HSE06-D3(BJ)": {"highest_filled": -12.55, "lowest_empty": -6.61}}, "dipole_e_Å": 0.0, "positions_Å": "Sn13 6.42 0.00 15.54; F78 7.06 1.93 15.56; F79 6.42 0.00 17.41; F80 6.42 0.00 13.65; F83 8.35 -0.64 15.56; F92 5.78 -1.93 15.56; F117 4.49 0.64 15.56"}, {"state": "the surface with 1 C₂H₅ on its Sn atom and 1 F fewer", "formula": "Sn₃₀C₂H₅F₁₁₉", "other_starts_relaxed_by_dft_lie_higher_by_eV": [0.0, 0.0], "bonded_neighbours_Å": {"Sn13": "F79 1.90, F91 2.10, F116 2.10, F82 2.10, F78 2.10, C150 2.13"}, "bonds_that_tie_it_to_the_surface_Å": {"Sn13": [2.1, 2.1, 2.1, 2.1]}, "ligands'_bonds_to_metal_atoms_Å": ["C₂H₅: C150–Sn13 2.13"], "rise_from_its_starting_place_Å": 0.17, "bader_charges_e": {"Sn13": 2.41, "C150": -0.32, "sum over the ligands": -0.06}, "gap_eV": {"r²SCAN+rVV10": 3.0, "HSE06-D3(BJ)": 3.87}, "dipole_e_Å": 0.62}, {"state": "the surface with 2 C₂H₅ on its Sn atom and 2 F fewer", "formula": "Sn₃₀C₄H₁₀F₁₁₈", "other_starts_relaxed_by_dft_lie_higher_by_eV": [0.25, 0.3, 0.31], "bonded_neighbours_Å": {"Sn13": "F79 1.90, F82 2.05, F78 2.11, F91 2.12, C149 2.14, C156 2.52"}, "bonds_that_tie_it_to_the_surface_Å": {"Sn13": [2.05, 2.11, 2.12]}, "ligands'_bonds_to_metal_atoms_Å": ["C₂H₅: C149–Sn13 2.14", "C₂H₅: C156–Sn13 2.52, C156–Sn22 2.15"], "rise_from_its_starting_place_Å": 0.37, "bader_charges_e": {"Sn13": 2.3, "C149": -0.31, "C156": -0.5, "sum over the ligands": -0.31}, "gap_eV": {"r²SCAN+rVV10": 2.57, "HSE06-D3(BJ)": 3.43}, "band_edges_from_the_vacuum_eV": {"r²SCAN+rVV10": {"highest_filled": -8.44, "lowest_empty": -5.88}, "HSE06-D3(BJ)": {"highest_filled": -9.05, "lowest_empty": -5.62}}, "dipole_e_Å": 0.86, "positions_Å": "Sn13 6.68 -0.07 15.91; Sn22 2.43 1.34 15.68; F78 7.32 1.93 15.73; F79 6.28 0.07 14.06; F82 8.50 -0.75 15.27; F91 5.77 -1.97 15.72; C149 7.24 -0.37 17.96; C150 8.19 0.69 18.49; H151 7.71 -1.36 17.90; H152 6.31 -0.45 18.51; H153 9.10 0.77 17.89; H154 8.51 0.39 19.49; H155 7.74 1.67 18.56; C156 4.44 1.00 16.37; C157 4.67 1.72 17.69; H158 4.93 1.41 15.47; H159 4.38 -0.10 16.41; H160 5.72 1.83 17.95; H161 4.25 2.73 17.67; H162 4.16 1.19 18.50"}, {"state": "C₂H₆", "formula": "C₂H₆", "bonded_neighbours_Å": {"H1": "C2 1.09"}, "bader_charges_e": {"H1": -0.02, "C2": 0.06}}, {"state": "HF", "formula": "HF", "bonded_neighbours_Å": {"H1": "F2 0.92"}, "bader_charges_e": {"H1": 0.72, "F2": -0.72}}, {"state": "the surface without its Sn atom and 4 F", "formula": "Sn₂₉F₁₁₆", "other_starts_relaxed_by_dft_lie_higher_by_eV": [0.0, 0.07, 0.16], "bonded_neighbours_Å": {"F82": "Sn4 1.90", "F78": "Sn21 1.90", "F77": "Sn10 1.86", "F79": "Sn20 1.90", "Sn21": "F113 1.88, F78 1.90, F114 1.92, F123 2.08, F112 2.10, F143 2.13", "Sn15": "F92 1.86, F93 1.88, F102 2.00, F124 2.01, F91 2.04", "Sn10": "F77 1.86, F70 1.88, F67 2.00, F68 2.01, F69 2.04", "Sn20": "F105 1.89, F79 1.90, F111 2.02, F75 2.03, F99 2.04, F110 2.04"}, "gap_eV": {"r²SCAN+rVV10": 3.42, "HSE06-D3(BJ)": 4.88}, "dipole_e_Å": 0.05, "positions_Å": "Sn10 7.72 16.62 15.20; Sn15 5.11 9.08 15.18; Sn20 5.14 15.41 11.73; Sn21 2.71 14.12 15.61; F77 7.22 15.30 16.40; F78 4.50 13.52 15.63; F79 5.30 15.49 13.62; F82 8.34 12.18 15.63"}, {"state": "SnF₂(C₂H₅)₂", "formula": "SnC₄H₁₀F₂", "bonded_neighbours_Å": {"Sn1": "F3 1.94, F2 1.94, C11 2.14, C4 2.14"}, "bader_charges_e": {"Sn1": 2.0, "F2": -0.75, "F3": -0.75, "C4": -0.34, "C11": -0.34}, "homo_lumo_gap_eV": {"r²SCAN+rVV10": 5.75, "HSE06-D3(BJ)": 6.42}, "positions_Å": "Sn1 9.46 8.46 8.60; F2 9.69 7.16 7.18; F3 8.26 7.51 9.78; C4 8.21 9.96 7.71; C5 6.97 9.30 7.12; H6 8.80 10.47 6.95; H7 7.96 10.68 8.49; H8 6.39 8.78 7.89; H9 7.23 8.57 6.35; H10 6.32 10.05 6.66; C11 11.33 8.42 9.64; C12 11.67 6.98 10.01; H13 11.23 9.06 10.52; H14 12.08 8.87 8.99; H15 10.91 6.54 10.66; H16 12.62 6.94 10.55; H17 11.76 6.35 9.13"}, {"state": "SnF₄", "formula": "SnF₄", "bonded_neighbours_Å": {"Sn1": "F5 1.88, F4 1.88, F2 1.88, F3 1.88"}, "bader_charges_e": {"Sn1": 2.72, "F5": -0.68}}, {"state": "Zn(C₂H₅)₂", "formula": "ZnC₄H₁₀", "bonded_neighbours_Å": {"Zn1": "C2 1.93, C9 1.93"}, "bader_charges_e": {"Zn1": 0.78, "C9": -0.31}}, {"state": "ZnF(C₂H₅)", "formula": "ZnC₂H₅F", "bonded_neighbours_Å": {"Zn1": "F2 1.74, C3 1.90"}, "bader_charges_e": {"Zn1": 0.99, "F2": -0.72, "C3": -0.27}}]}, "run_times": ["r²SCAN+rVV10 relaxation in our DFT code, with the learned potential PET-MAD choosing the steps, 17 runs (145 to 162 atoms): 55 to 401 s each on 16 vCPUs (AMD EPYC, Intel Xeon).", "r²SCAN+rVV10 single point in our DFT code, with a search for lower electronic states, 17 runs (145 to 162 atoms): 74 to 356 s each on 16 vCPUs (AMD EPYC, AMD EPYC 9755, Intel Xeon).", "search for low forms with the learned potential PET-MAD and D3(BJ), 7 runs (145 to 162 atoms): 1,946 to 8,498 s each on 16 vCPUs (AMD EPYC, Intel Xeon).", "search for low forms with the learned potential PET-MAD and D3(BJ) (150 atoms): 3,029 s on 32 vCPUs (AMD EPYC).", "rev-vdW-DF2 single point in our DFT code, with a search for lower electronic states, 5 runs (145 to 162 atoms): 54 to 170 s each on 16 vCPUs (AMD EPYC, AMD EPYC 9755, Intel Xeon).", "RPBE single point in our DFT code, with a search for lower electronic states, 5 runs (145 to 162 atoms): 41 to 149 s each on 16 vCPUs (AMD EPYC, AMD EPYC 9755, Intel Xeon).", "HSE06-D3(BJ) single point in our DFT code, with a search for lower electronic states, 2 runs (145 to 150 atoms): 19 to 20 s each on one H200.", "ωB97M-V single point in our DFT code, with a search for lower electronic states, 2 runs (145 to 150 atoms): 34 to 40 s each on one H200.", "HSE06-D3(BJ) single point in our DFT code, with a search for lower electronic states, 2 runs (145 to 156 atoms): 587 to 650 s each on 16 vCPUs (AMD EPYC, Intel Xeon 6975P-C).", "a run of our DFT code that needed more memory (156 atoms): 1,228 s on 16 vCPUs (AMD EPYC 9755).", "ωB97M-V single point in our DFT code, with a search for lower electronic states, 2 runs (156 to 162 atoms): 47 to 54 s each on one H100.", "HSE06-D3(BJ) single point in our DFT code, with a search for lower electronic states (162 atoms): 22 s on one H100.", "search for a molecule's low forms with the learned potential OrbMol-v2, 6 runs (2 to 17 atoms): 11 to 66 s each on 8 vCPUs (AMD EPYC, Intel Xeon).", "r²SCAN+rVV10 relaxation of a molecule in our DFT code, with the learned potential OrbMol-v2 choosing the steps, 6 runs (2 to 17 atoms): 12 to 42 s each on 16 vCPUs (AMD EPYC, Intel Xeon).", "r²SCAN+rVV10 single point of a molecule in our DFT code, with a search for lower electronic states, 6 runs (2 to 17 atoms): 32 to 175 s each on 8 vCPUs (AMD EPYC, Intel Xeon).", "rev-vdW-DF2 single point of a molecule in our DFT code, with a search for lower electronic states, 6 runs (2 to 17 atoms): 18 to 162 s each on 8 vCPUs (AMD EPYC, Intel Xeon).", "RPBE single point of a molecule in our DFT code, with a search for lower electronic states, 6 runs (2 to 17 atoms): 9 to 105 s each on 8 vCPUs (AMD EPYC, Intel Xeon).", "HSE06-D3(BJ) single point of a molecule in our DFT code, with a search for lower electronic states, 2 runs (2 to 8 atoms): 19 to 24 s each on 8 vCPUs (AMD EPYC).", "ωB97M-V single point of a molecule in our DFT code, with a search for lower electronic states, 2 runs (2 to 8 atoms): 65 to 66 s each on 8 vCPUs (AMD EPYC).", "HSE06-D3(BJ) single point of a molecule in our DFT code, with a search for lower electronic states (17 atoms): 12 s on one H100.", "ωB97M-V single point of a molecule in our DFT code, with a search for lower electronic states (17 atoms): 19 s on one H100.", "HSE06-D3(BJ) single point of a molecule in our DFT code, with a search for lower electronic states, 3 runs (5 to 15 atoms): 10 to 13 s each on one H200.", "ωB97M-V single point of a molecule in our DFT code, with a search for lower electronic states, 3 runs (5 to 15 atoms): 13 to 20 s each on one H200.", "ωB97M-V single point in our DFT code, with a search for lower electronic states (145 atoms): 1,337 s on 16 vCPUs (AMD EPYC).", "r²SCAN+rVV10 single point of the bulk crystal in our DFT code, with a search for lower electronic states (5 atoms): 7 s on 16 vCPUs (AMD EPYC).", "rev-vdW-DF2 single point of the bulk crystal in our DFT code, with a search for lower electronic states (5 atoms): 5 s on 16 vCPUs (AMD EPYC).", "RPBE single point of the bulk crystal in our DFT code, with a search for lower electronic states (5 atoms): 6 s on 16 vCPUs (AMD EPYC).", "HSE06-D3(BJ) single point of the bulk crystal in our DFT code, with a search for lower electronic states (5 atoms): 16 s on one H200.", "ωB97M-V single point of the bulk crystal in our DFT code, with a search for lower electronic states (5 atoms): 18 s on one H100."]}